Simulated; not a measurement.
{"material": "amorphous Ge₂₄Te₇₆", "family": "selector and phase-change alloys", "design": {"base": "Te", "second": "Ge", "second_percent": 24, "third": null, "third_percent": 0, "fourth": null, "fourth_percent": 0}, "nominal_atomic_percent": {"Ge": 24.0, "Te": 76.0}, "method": "One cell of this glass, which learned potentials quenched from the melt and DFT then relaxed. One cell's values scatter about the glass's. The melts were cooled under a load, which was chosen to bring six trial glasses near their measured densities. So fast a quench leaves more disorder than a real glass has, and the composition may really crystallise or unmix. VASP then calculated the cells in r²SCAN+rVV10 at one k-point, without spin. A cell counts as relaxed if no force is over 0.15 eV/Å. A learned potential proposes how the ions follow a strain or a field, and directions in which it slides are pinned. That can leave one cell's modulus a fifth too high. The moduli are Voigt's averages, an upper bound. Neighbours are counted within 0.4 Å of the sum of their covalent radii but not across four-membered rings, and their means are over the atoms. The mean bond length averages each kind of bond's median. The formation energy is from the elements' crystals and molecules, whose runs had their own cutoff and k-meshes, with no correction. The electrons' responses are plain r²SCAN's. The spectrum is of independent electrons on a finer mesh, with the empty bands raised by HSE06's shift. Tauc's line is fitted where α is 100,000 to 400,000 per cm. The index is at 1550 nm, from that spectrum alone. The index leaves out the defects' absorption, below the Tauc gap or under 0.25 eV in r²SCAN. A nearly gapless cell's index can be a fifth from the others'.", "check_against_measurements": {"summary": "Against measurements on chalcogenide films and glasses, this method's mean error, and its root-mean-square error in a change, were: density 3% low and 4% (32 cases, and 1 with no value); Young's modulus 14% low and 20% (32 cases); index 7% high and 11% (18 cases); dielectric constant κ 4% high and 24% (8 cases, and 2 with no value); Tauc gap 22% low and 29% (27 cases). Over amorphous materials of all sorts, they were 1% high and 2% for 50 bond lengths, and 1% high and 13% for 53 coordination numbers. Between like materials the Tauc gap did no better than predicting no change. There were too few cases to judge dielectric constant κ. No formation energy or thermal conductivity was compared.", "properties": {"density": {"bar": "met", "least_change_taken_as_resolved": "10%"}, "Young's modulus": {"bar": "missed, with an error in a change of 20%, against a bar of 13% and 44% for predicting no change", "least_change_taken_as_resolved": "22%"}, "refractive index": {"bar": "missed, with an error in a change of 11%, against a bar of 3.5% and 22% for predicting no change", "least_change_taken_as_resolved": "13%"}, "mean bond length": {"bar": "missed, with an error in a change of 2.7% among films, against a bar of 2% and 22% for predicting no change", "least_change_taken_as_resolved": "4%"}, "mean coordination number": {"bar": "missed, with an error in a change of 13% (15% among films), against a bar of 10% and 69% for predicting no change", "least_change_taken_as_resolved": "17%"}}, "failed": {"Tauc gap, between like materials": "an error in a change of 29%, against a bar of 9% and 24% for predicting no change"}}, "atoms_in_the_cell": {"Ge": 24, "Te": 76}, "density_g_per_cm3": 5.263, "youngs_modulus_gpa": 16.461, "mean_coordination": 2.52, "mean_bond_length_angstrom": 2.685, "formation_energy_ev_per_atom": 0.076, "static_dielectric_constant": 22.347, "refractive_index": 4.048, "tauc_gap_ev": 0.664, "bulk_modulus_gpa": 13.561, "shear_modulus_gpa": 6.342, "electronic_dielectric_constant": 13.412, "hse06_gap_between_levels_at_gamma_ev": 0.927, "failures": [], "structure_from_the_learned_potential": {"cubic_cell_side_angstrom": 15.138, "positions_angstrom": {"Ge": [[1.24, 5.222, 1.155], [14.177, 1.293, 12.073], [6.733, 7.741, 8.274], [2.339, 0.825, 10.66], [9.516, 1.95, 4.168], [2.082, 10.745, 5.037], [5.718, 14.371, 10.429], [2.615, 13.608, 2.506], [13.273, 9.77, 7.279], [6.532, 6.362, 0.238], [9.295, 9.184, 11.046], [7.441, 10.806, 5.557], [14.419, 5.655, 8.457], [3.142, 12.214, 12.132], [14.055, 7.933, 1.096], [10.12, 3.117, 9.184], [7.595, 14.07, 3.356], [14.78, 11.514, 1.934], [6.193, 8.63, 6.005], [8.8, 7.301, 9.506], [1.845, 14.567, 4.696], [7.137, 9.602, 14.083], [1.739, 3.192, 4.149], [8.675, 5.303, 6.106]], "Te": [[11.715, 14.737, 14.922], [1.165, 10.587, 11.606], [5.565, 7.031, 12.934], [13.654, 6.188, 6.025], [4.412, 11.089, 14.158], [8.569, 1.529, 10.797], [14.182, 8.858, 9.602], [6.406, 13.257, 1.136], [8.775, 10.537, 3.37], [6.472, 8.615, 1.497], [11.122, 9.885, 5.754], [1.69, 3.277, 11.239], [12.477, 3.641, 0.034], [7.143, 1.517, 3.217], [3.376, 8.494, 13.898], [5.174, 8.748, 10.032], [0.034, 15.014, 9.934], [11.123, 10.817, 10.282], [4.397, 12.214, 9.833], [9.206, 10.842, 7.539], [1.057, 9.35, 1.619], [6.268, 13.161, 5.441], [3.325, 1.475, 5.254], [2.538, 4.26, 7.581], [10.549, 2.56, 13.41], [7.801, 5.328, 10.917], [1.651, 6.594, 8.806], [12.174, 10.745, 12.955], [12.031, 14.673, 12.106], [11.854, 8.876, 2.061], [10.058, 5.37, 13.256], [2.787, 12.924, 6.493], [8.154, 14.228, 9.492], [10.053, 13.238, 3.534], [7.454, 3.224, 7.285], [5.177, 4.342, 1.228], [5.819, 5.281, 8.749], [10.465, 6.347, 7.783], [0.75, 13.477, 0.681], [12.563, 3.172, 10.814], [1.274, 11.698, 8.783], [3.213, 3.286, 13.575], [13.871, 1.234, 0.424], [1.738, 2.7, 1.554], [12.345, 11.363, 0.961], [7.297, 6.841, 4.452], [8.717, 11.669, 0.018], [14.82, 8.656, 5.465], [14.147, 5.658, 2.364], [7.105, 10.625, 10.996], [2.894, 14.755, 12.942], [14.406, 3.072, 8.636], [5.723, 2.836, 12.429], [11.41, 1.264, 7.675], [3.649, 8.667, 6.152], [3.594, 11.245, 2.881], [1.034, 5.848, 13.742], [13.865, 12.24, 7.871], [8.711, 12.959, 12.656], [9.022, 0.746, 6.441], [13.899, 7.486, 13.677], [14.059, 12.626, 12.094], [3.201, 6.593, 2.151], [4.456, 1.112, 9.14], [2.762, 5.474, 4.901], [11.422, 0.696, 3.058], [14.454, 11.991, 4.43], [4.327, 0.106, 1.487], [12.843, 6.553, 10.344], [14.451, 15.12, 4.644], [6.824, 2.436, 14.94], [6.159, 14.196, 13.041], [10.342, 4.388, 4.32], [14.482, 2.813, 5.021], [9.689, 8.476, 13.496], [9.056, 5.632, 0.665]]}}, "structure_relaxed_by_dft": {"cubic_cell_side_angstrom": 15.34, "positions_angstrom": {"Ge": [[1.142, 5.234, 1.158], [14.525, 0.899, 12.099], [6.469, 8.048, 8.428], [2.488, 0.91, 10.918], [9.545, 2.272, 4.191], [2.563, 11.285, 5.019], [6.01, 14.731, 10.688], [2.784, 13.807, 2.463], [13.327, 9.71, 7.634], [6.269, 6.569, 0.101], [9.228, 9.276, 11.114], [7.535, 11.048, 5.645], [14.396, 5.526, 8.648], [3.322, 12.553, 12.211], [14.142, 7.959, 0.99], [10.644, 3.183, 9.406], [7.782, 14.393, 3.435], [15.172, 11.49, 1.964], [6.022, 9.026, 6.178], [8.63, 7.532, 9.475], [1.957, 14.804, 4.642], [7.499, 9.781, 14.439], [1.586, 3.198, 4.24], [8.513, 5.576, 6.139]], "Te": [[11.89, 14.698, 14.67], [1.498, 10.643, 11.798], [5.487, 7.304, 13.003], [13.506, 6.014, 6.24], [4.728, 11.436, 14.17], [8.776, 1.846, 10.976], [14.403, 8.714, 9.944], [6.691, 13.555, 1.178], [9.071, 10.76, 3.623], [7.268, 8.513, 1.505], [11.299, 10.186, 5.926], [1.605, 3.299, 11.537], [12.754, 3.352, 0.092], [7.112, 1.6, 3.529], [3.552, 8.922, 14.276], [5.068, 9.146, 10.298], [0.41, 14.99, 9.948], [11.215, 10.782, 10.378], [4.437, 12.837, 9.838], [9.313, 11.172, 7.629], [1.03, 9.256, 1.387], [6.447, 13.425, 5.497], [3.319, 1.565, 5.246], [2.315, 4.279, 7.771], [10.764, 2.391, 13.637], [7.628, 5.521, 10.878], [1.321, 6.72, 8.972], [12.269, 10.719, 13.012], [12.376, 14.568, 11.843], [12.043, 9.073, 2.024], [10.206, 5.092, 13.127], [2.76, 13.333, 6.619], [8.503, 14.674, 9.816], [10.348, 13.933, 3.639], [7.636, 3.422, 7.468], [5.094, 4.72, 1.578], [5.687, 5.506, 8.753], [10.309, 6.729, 7.68], [0.947, 13.43, 0.628], [12.949, 2.969, 11.052], [1.361, 10.927, 8.991], [3.235, 3.223, 13.889], [14.021, 0.834, 0.198], [1.645, 2.733, 1.636], [12.724, 11.557, 1.035], [6.613, 6.87, 4.808], [9.052, 11.843, 0.113], [14.696, 8.46, 5.685], [14.307, 5.772, 2.412], [7.144, 10.895, 11.085], [3.019, 15.032, 13.201], [14.904, 2.984, 8.968], [5.818, 2.983, 12.764], [11.621, 1.211, 7.885], [3.347, 9.044, 6.17], [3.873, 11.456, 2.807], [1.095, 5.986, 13.975], [14.387, 12.091, 8.065], [8.931, 13.147, 12.948], [9.223, 1.085, 6.529], [13.959, 7.242, 13.84], [14.283, 12.475, 12.147], [3.149, 6.588, 2.276], [4.749, 1.481, 9.689], [2.483, 5.459, 5.176], [11.239, 1.077, 2.668], [15.306, 11.67, 4.577], [4.515, 0.096, 1.474], [12.664, 6.571, 10.363], [14.751, 15.307, 4.395], [7.271, 2.625, 15.063], [6.374, 14.465, 13.326], [10.096, 4.788, 4.203], [14.56, 2.635, 5.135], [9.741, 8.413, 13.514], [8.535, 5.083, 0.168]]}}, "run_times": ["melt and quench on a learned NEP in LAMMPS, and an anneal on PET-MAD-S 1.6, 6 runs (100 atoms): 872 to 1,096 s each on 4 vCPUs (AMD EPYC).", "r²SCAN+rVV10 relaxation in VASP, 6 runs (100 atoms): 764 to 2,075 s each on 16 vCPUs (AMD EPYC, Intel Xeon).", "r²SCAN response to a field in VASP, 4 runs (100 atoms): 1,755 to 3,800 s each on 16 vCPUs (AMD EPYC, Intel Xeon).", "r²SCAN+rVV10 force constants in VASP, 4 runs (100 atoms): 500 to 889 s each on 16 vCPUs (AMD EPYC, Intel Xeon).", "r²SCAN+rVV10 elastic constants in VASP, 6 runs (100 atoms): 815 to 1,990 s each on 16 vCPUs (AMD EPYC, Intel Xeon).", "HSE06 levels in VASP, 4 runs (100 atoms): 275 to 315 s each on 16 vCPUs (AMD EPYC, Intel Xeon).", "r²SCAN optical spectrum in VASP, 4 runs (100 atoms): 399 to 823 s each on 16 vCPUs (AMD EPYC, Intel Xeon)."]}